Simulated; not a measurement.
{"formula": "Mn3OF8", "space_group": "P-1", "property": "electric field gradients and quadrupole couplings", "method": {"name": "r²SCAN+U (U = 1.7 eV on Mn)", "program": "dft", "known_error": "In our tests on 74 crystals, none a known magnet or with a U, 83 quadrupole couplings lay typically 10% from the measured ones, but small ones can be far off, and in four salts with nearly degenerate d orbitals Fe's Mössbauer splittings were mostly 1.6 to 3 times too large."}, "notes": ["The gradients are for atoms at rest. Vzz is the tensor's principal value of largest size. A coupling is the size of eQVzz/h, for the isotope's tabulated quadrupole moment Q (Stone, IAEA, INDC(NDS)-0833, 2021). A site's number counts its element's sites in the structure's order.", "The gradients are those of the magnetic state, whose order, uneven filling of the orbitals or slight distortion can give a site a gradient or an asymmetry that the structure's symmetry forbids. Where it makes a site's atoms differ, the largest is given. An NQR line leaves out the hyperfine field of that order, which would split it.", "The remaining notes are on the crystal's structure and ground state.", "In our tests on five chlorides and bromides, the gap in r²SCAN with a U was up to 1.5 eV too narrow. We have tested no fluoride, whose gap may be several eV too narrow.", "r²SCAN+U can choose the wrong magnetic order, or give one to a crystal that really has none.", "With a U, an order of the d orbitals can distort a crystal far more than it really does."], "caution": "Some of these results are doubtful; see the notes after them.", "structure": {"cell": {"a": 4.903, "b": 4.965, "c": 13.344, "alpha": 89.39, "beta": 88.32, "gamma": 60.89}, "sites": [["Mn", "1a", 0, 0, 0], ["Mn", "1b", 0, 0, 0.5], ["Mn", "2i", 0.3307, 0.3571, 0.3284], ["Mn", "2i", 0.3514, 0.3518, 0.828], ["O", "2i", 0.3497, 0.6369, 0.2543], ["F", "2i", 0.0019, 0.6224, 0.7398], ["F", "2i", 0.0419, 0.6657, 0.4182], ["F", "2i", 0.0709, 0.3067, 0.9111], ["F", "2i", 0.2779, 0.056, 0.42], ["F", "2i", 0.302, 0.6907, 0.9176], ["F", "2i", 0.3102, 0.9565, 0.0867], ["F", "2i", 0.3579, 0.6957, 0.5885], ["F", "2i", 0.3982, 0.9739, 0.745]], "relaxed_in": "r²SCAN+U (U = 1.7 eV on Mn)", "starting_structure": "a calculated one from the Materials Project"}, "values": {"sites": {"Mn1": {"Vzz_1e21_V_per_m2": -6.53, "asymmetry": 0.05, "Vzz_axis": "towards a neighbouring F", "isotope": "55Mn", "quadrupole_coupling_size_MHz": 52.1, "highest_NQR_line_MHz": 15.6}, "Mn2": {"Vzz_1e21_V_per_m2": -5.82, "asymmetry": 0.75, "Vzz_axis": "at 89° to its shortest bond (to F)", "isotope": "55Mn", "quadrupole_coupling_size_MHz": 46.4, "highest_NQR_line_MHz": 12.8}, "Mn3": {"Vzz_1e21_V_per_m2": -3.57, "asymmetry": 0.71, "Vzz_axis": "towards a neighbouring O", "isotope": "55Mn", "quadrupole_coupling_size_MHz": 28.4, "highest_NQR_line_MHz": 7.9}, "Mn4": {"Vzz_1e21_V_per_m2": 2.45, "asymmetry": 0.59, "Vzz_axis": "at 35° to its shortest bond (to O)", "isotope": "55Mn", "quadrupole_coupling_size_MHz": 19.5, "highest_NQR_line_MHz": 5.54}, "O": {"Vzz_1e21_V_per_m2": -11.8, "asymmetry": 0.92, "isotope": "17O", "quadrupole_coupling_size_MHz": 7.27, "highest_NQR_line_MHz": 1.95}, "F1": {"Vzz_1e21_V_per_m2": 15.4, "asymmetry": 0.22}, "F2": {"Vzz_1e21_V_per_m2": 14.7, "asymmetry": 0.31}, "F3": {"Vzz_1e21_V_per_m2": 13.3, "asymmetry": 0.16}, "F4": {"Vzz_1e21_V_per_m2": 14.8, "asymmetry": 0.27}, "F5": {"Vzz_1e21_V_per_m2": 13.6, "asymmetry": 0.21}, "F6": {"Vzz_1e21_V_per_m2": 13.8, "asymmetry": 0.29}, "F7": {"Vzz_1e21_V_per_m2": 16.0, "asymmetry": 0.14}, "F8": {"Vzz_1e21_V_per_m2": 16.8, "asymmetry": 0.14}}}, "ground_state": {"method": "r²SCAN+U", "program": "dft", "energy_above_hull_meV_per_atom": 55, "magnetic_order": "ferromagnetic"}, "notes_on_the_results": {"notes": ["By Löwdin's projections, Mn1's d orbitals hold 4.83 electrons, and dxy + dx²−y² − (dxz + dyz)/2 − dz² is −0.48, with z along the axis of Vzz; Mn2's d orbitals hold 4.82 electrons, and dxy + dx²−y² − (dxz + dyz)/2 − dz² is −0.45, with z along the axis of Vzz; Mn3's d orbitals hold 4.83 electrons, and dxy + dx²−y² − (dxz + dyz)/2 − dz² is −0.22, with z along the axis of Vzz. These counts move charge from anions to cations, so they compare only between sites with like neighbours, and to about 0.03 electron. A positive imbalance makes Vzz more positive, but uneven p orbitals, which aren't counted, often outweigh it.", "Where the asymmetry is near 1, Vzz's sign and axis say little.", "The remaining notes are on the crystal's structure and ground state.", "The crystal's relaxation began in space group C2/c with 24 atoms in the primitive cell, and didn't keep that symmetry.", "The electrons with a U may settle in several states, and this is the lowest that a search found in this cell."]}, "run_times": {"this_property": ["r²SCAN+U single point with electric field gradients (48 atoms, 180 k-points, spin-polarised): 17 min on 16 vCPUs (Intel Xeon).", "r²SCAN+U single point (48 atoms, 180 k-points, spin-polarised): 9.8 min on 32 vCPUs (Intel Xeon).", "Together these used 9.7 vCPU-hours."]}}